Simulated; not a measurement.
{"formula": "SrCa10Mg2", "space_group": "Fmmm", "property": "magnetic ground state among collinear orders", "method": {"name": "r²SCAN", "program": "dft", "known_error": "On metals with no moment on V to Ni or in an f shell in our tests, it told rightly whether a magnet has a net moment or is an antiferromagnet in 4 of 7, gave moments to 7 of 18 that have no magnetic order, and made weak magnets' moments several times too large. Its competing phases and elements may have used any of our builds. Put on one zero, their energies agreed within 0.13 meV per atom in nine of ten, but about one magnetic run in fifty ended in another state."}, "notes": ["The moments are spins alone, and a site's is that within a sphere whose radius is about 0.4 of its atom's shortest bond.", "A label such as Ca1 counts that element's sites, in the structure's order.", "The polarisation is averaged over about 0.1 eV.", "This is the lowest state found from two collinear starts."], "caution": "Some of these results are doubtful; see the notes after them.", "values": {"magnetic_order": "ferromagnetic", "kind_of_order_is_decided_in_this_method": false, "net_moment_μB_per_formula_unit": 0.69, "magnetisation_T": 0.015, "site_moments_μB": {"Ca1": 0.09}, "spin_polarisation_at_fermi_level_percent": 11}, "structure": {"cell": {"a": 7.002, "b": 17.487, "c": 17.745}, "sites": [["Sr", "4a", 0, 0, 0], ["Ca", "8e", 0.25, 0.25, 0], ["Ca", "16m", 0, 0.1026, 0.3877], ["Ca", "16m", 0, 0.168, 0.1817], ["Mg", "8d", 0.25, 0, 0.25]], "relaxed_in": "r²SCAN", "starting_structure": "a calculated one from the Alexandria database"}, "ground_state": {"method": "r²SCAN", "program": "dft", "energy_above_hull_meV_per_atom": 75}, "notes_on_the_results": {"notes": ["The magnetic order is undecided, since no order with opposed spins was tried. The values are for parallel spins. DFT often gives a metal weak moments that the real one lacks, so this one's may not be real."]}}